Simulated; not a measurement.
{"formula": "C3H10ClN3S", "space_group": "P-1", "property": "spin–orbit splittings at the band edges", "method": {"name": "r²SCAN with spin–orbit coupling", "program": "dft", "known_error": "In our tests on 11 semiconductors with no atom heavier than tellurium, r²SCAN's split-off energies were typically 5% under the measured ones (in Carrier and Wei, arXiv:cond-mat/0403409), while its gaps are usually too narrow, and its spin splittings have had only one test against measurement (Sakano et al., arXiv:1205.3005)."}, "notes": ["The bands, and so the gap, were made self-consistent with spin–orbit coupling, with no atom moved.", "The crystal has an inversion, which with time reversal keeps every level twofold, so no band's spins are split.", "Coordinates of k are in the reciprocal axes of the conventional cell.", "The remaining notes are on the crystal's structure and ground state.", "In a crystal of molecules, the gap in r²SCAN+rVV10 was typically 35 to 45% narrower than by G₀W₀ in our tests."], "values": {"r²SCAN_gap_without_the_coupling_eV": 5.03, "r²SCAN_gap_with_the_coupling_eV": 5.03, "valence_top_at": "zone-boundary point k = (0.5, −0.5, 0)", "conduction_bottom_at": "zone-boundary point k = (0, 0.5, −0.5)", "valence_spin_splitting_meV": 0, "valence_spin_splitting_coefficient_α_eV_Å": 0, "conduction_spin_splitting_meV": 0, "conduction_spin_splitting_coefficient_α_eV_Å": 0}, "structure": {"cell": {"a": 6.231, "b": 6.228, "c": 8.998, "alpha": 90.98, "beta": 91.37, "gamma": 94.42}, "sites": [["C", "2i", 0.0413, 0.2679, 0.3845], ["C", "2i", 0.1489, 0.7705, 0.229], ["C", "2i", 0.3579, 0.8186, 0.3152], ["H", "2i", 0.0417, 0.8965, 0.2526], ["H", "2i", 0.0278, 0.7486, 0.0125], ["H", "2i", 0.0676, 0.6162, 0.2582], ["H", "2i", 0.2533, 0.9111, 0.0317], ["H", "2i", 0.2651, 0.6418, 0.031], ["H", "2i", 0.3227, 0.8456, 0.4318], ["H", "2i", 0.3756, 0.3367, 0.6107], ["H", "2i", 0.4474, 0.9623, 0.2751], ["H", "2i", 0.4164, 0.4941, 0.3332], ["H", "2i", 0.4316, 0.3751, 0.7945], ["N", "2i", 0.1783, 0.7669, 0.0654], ["N", "2i", 0.2107, 0.295, 0.4461], ["N", "2i", 0.4991, 0.3621, 0.6915], ["S", "2i", 0.189, 0.7673, 0.7049], ["Cl", "2i", 0.3142, 0.2697, 0.0243]], "relaxed_in": "r²SCAN+rVV10", "starting_structure": "a measured one from the Crystallography Open Database"}, "ground_state": {"method": "r²SCAN+rVV10", "program": "dft", "energy_above_hull_meV_per_atom": 106, "magnetic_order": "none"}, "notes_on_the_results": {"notes": ["Without the coupling, neither edge is a threefold level that lies clear of the other bands, so no split-off energy is given."]}, "run_times": {"this_property": ["r²SCAN single point, 2 runs (36 atoms): 5 s (32 k-points) and 10 s (108 k-points) on 16 vCPUs (AMD EPYC).", "r²SCAN single point with band energies, 3 runs (36 atoms, 32 k-points): from 5 s (bands at 15 k-points) to 9 s (bands at 75 k-points) on 16 vCPUs (AMD EPYC), summing to 23 s.", "r²SCAN+SOC single point with band energies (36 atoms, 32 k-points, with a search for the band edges over many further k-points): 20 s on 16 vCPUs (AMD EPYC).", "Together these used 15 vCPU-minutes."]}}